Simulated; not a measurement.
{"formula": "TmMgIn", "space_group": "P-62m", "property": "optical response and colour of a metal", "method": {"name": "r²SCAN", "program": "our DFT code", "known_error": "In our tests on 21 metals, its reflectance near 633 nm missed the measured one by 4 percentage points in the median, but by 19 to 28 in copper, TiN and AuAl₂, and in an earlier test by 38 in VN."}, "notes": ["The spectrum is that of independent particles, without local fields or spin–orbit coupling. The free electrons' damping isn't calculated, but taken as 0.1 eV. The transitions between bands are smeared by 0.1 eV, and their lifetimes, which would smooth peaks and dips, are left out.", "A reflectance is a flat surface's at normal incidence, and the colour is that of its mirror reflection in daylight. They and ε are means over polarisations. The film is free-standing and has that mean ε, and the sunlight is AM1.5G. The sphere is far smaller than the wavelength, and a value for a range is a mean over photon energy.", "The 4f electrons of Tm are held in the core, so every transition from or to them is missing.", "The lowest plasmon is taken as the first energy at which ε₁ rises through zero with an ε₂ under 2, or under 5 if that zero is sharp. The strongest peak of energy loss can lie far higher. Over 8 eV ε₁ often grazes zero, so the plasmon can be many eV wide, and another zero could have counted. Its energy hasn't been tested against measurement.", "The remaining notes are on the crystal's structure and ground state.", "Tm is calculated as trivalent, with its 4f electrons held in the core, so their moment and levels are left out. Its PAW file is pslibrary's, regenerated with an added f projector that was set by agreement with VASP."], "values": {"unscreened_plasma_energy_of_free_electrons_eV": 2.06, "least_unscreened_plasma_energy_over_polarisations_eV": 1.76, "polarisation_of_plasmon_and_onset": "along c", "lowest_plasmon_eV": 12.41, "interband_onset_eV": null, "reflectance_percent": {"450 nm": 58, "550 nm": 61, "633 nm": 63, "650 nm": 63}, "permittivity_at_633_nm": {"ε1": -5.3, "ε2": 29}, "interband_ε2": {"0.5 eV": 23, "0.75 eV": 28, "1 eV": 40, "1.25 eV": 39, "1.5 eV": 43, "2 eV": 27, "3 eV": 13, "5 eV": 7.1}, "plasmonic_quality_−ε1/ε2_at_633_nm": 0.19, "colour_CIELAB": {"L*": 83, "a*": -1, "b*": 3, "C*": 3}, "sunlight_absorbed_by_an_opaque_piece_percent": 39, "daylight_through_a_10_nm_film_percent": 18, "width_of_hyperbolic_range_eV": 0.0, "absorption_of_a_small_sphere_in_water_um2_per_um3": {"400 to 700 nm": 15, "700 to 1350 nm": 3.2}, "mean_interband_ε2_from_800_to_2500_nm": 36}, "structure": {"cell": {"a": 7.422, "c": 4.621}, "sites": [["Tm", "3f", 0.4362, 0, 0], ["Mg", "3g", 0.7585, 0, 0.5], ["In", "1a", 0, 0, 0], ["In", "2d", "1/3", "2/3", 0.5]], "relaxed_in": "r²SCAN", "starting_structure": "a calculated one from the Materials Project"}, "ground_state": {"method": "r²SCAN", "program": "our DFT code", "energy_above_hull_meV_per_atom": 0, "magnetic_order_without_4f_moments": "none"}, "notes_on_the_results": {"notes": ["The free electrons' plasma energy is 2.06 eV (1.8 across c and 2.6 along c). The plasmon is given for light polarised along c, where the crystal conducts best. That polarisation's ε₁ first rises through zero at 0.30 eV, but with an ε₂ of 42 that is too damped to count as a plasmon. The lowest zero that is sharp, or has little loss, is the plasmon at 12.41 eV.", "Up to 8 eV, the mean ε₂ of the transitions between bands has local peaks of 44 at 1.4 eV and 7.8 at 4.6 eV. For light polarised along c, the ε₂ of the transitions between bands is already over 1 at 0.3 eV, the lowest energy that is looked at, so no onset is given. A clear window, in which it stays under 1 just above the plasmon, is looked for only where the plasmon lies under 5 eV.", "Between 0.5 and 5 eV, a small sphere of it in water absorbs with its most prominent peak at 4.09 eV, where its cross-section for each volume is 74 μm² per μm³ and ε is −3.0 + 5.4i for the polarisation that absorbs most. The sphere's plasmon needs ε₁ near −3.5 and a small ε₂.", "From 1.52 eV to 1.72 eV, ε₁ is negative for one polarisation and positive for another. But to count as hyperbolic it has to be larger in size than ε₂ in both, and no such range is 0.05 eV wide. Within that stretch it comes nearest at 1.64 eV, where ε is −4.9 + 36i across c and 7.5 + 40i along c."]}, "run_times": {"this_property": ["Our DFT code, r²SCAN single point with independent-particle optics (9 atoms, 360 k-points, 77 empty bands): 30 min on 4 vCPUs (AMD EPYC)."]}}